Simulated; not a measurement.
{"formula": "RbAgScBr5", "space_group": "C2/c", "property": "electric field gradients and quadrupole couplings", "method": {"name": "r²SCAN+rVV10", "program": "dft", "known_error": "In our tests on 74 crystals, 83 quadrupole couplings of various elements lay typically 10% from the measured ones, and within 25% four times in five, though small ones can be far off."}, "notes": ["The gradients are for atoms at rest. Vzz is the tensor's principal value of largest size. A coupling is the size of eQVzz/h, for the isotope's tabulated quadrupole moment Q (Stone, IAEA, INDC(NDS)-0833, 2021). A site's number counts its element's sites in the structure's order.", "The remaining notes are on the crystal's structure and ground state.", "r²SCAN+rVV10 puts Cu's and Ag's filled d levels too high, so such a compound's gap is typically 1 to 2 eV too narrow, and can close."], "caution": "Some of these results are doubtful; see the notes after them.", "values": {"sites": {"Rb": {"Vzz_1e21_V_per_m2": -3.31, "asymmetry": 0.73, "isotope": "87Rb", "quadrupole_coupling_size_MHz": 10.7, "highest_NQR_line_MHz": 5.79}, "Ag": {"Vzz_1e21_V_per_m2": 4.48, "asymmetry": 0.77}, "Sc": {"Vzz_1e21_V_per_m2": 1.61, "asymmetry": 0.85, "isotope": "45Sc", "quadrupole_coupling_size_MHz": 8.58, "highest_NQR_line_MHz": 1.7}, "Br1": {"Vzz_1e21_V_per_m2": 17.3, "asymmetry": 0.4, "Vzz_axis": "along c", "isotope": "79Br", "quadrupole_coupling_size_MHz": 129, "highest_NQR_line_MHz": 66.1}, "Br2": {"Vzz_1e21_V_per_m2": 16.3, "asymmetry": 0.17, "Vzz_axis": "at 21° to its shortest bond (to Sc)", "isotope": "79Br", "quadrupole_coupling_size_MHz": 122, "highest_NQR_line_MHz": 61.1}, "Br3": {"Vzz_1e21_V_per_m2": 16.8, "asymmetry": 0.69, "Vzz_axis": "at 28° to its shortest bond (to Sc)", "isotope": "79Br", "quadrupole_coupling_size_MHz": 125, "highest_NQR_line_MHz": 67.3}}}, "structure": {"cell": {"a": 8.671, "b": 12.372, "c": 9.955, "beta": 106.8}, "sites": [["Rb", "4e", 0, 0.3556, 0.25], ["Ag", "4e", 0, 0.6693, 0.25], ["Sc", "4a", 0, 0, 0], ["Br", "4e", 0, 0.0767, 0.25], ["Br", "8f", 0.1099, 0.1913, 0.5931], ["Br", "8f", 0.1985, 0.4344, 0.9674]], "relaxed_in": "r²SCAN+rVV10", "starting_structure": "a calculated one from the Alexandria database"}, "ground_state": {"method": "r²SCAN+rVV10", "program": "dft", "energy_above_hull_meV_per_atom": 52, "magnetic_order": "none"}, "notes_on_the_results": {"notes": ["By Löwdin's projections, Br1's p orbital along the axis of Vzz holds 1.72 electrons, and the two across it 1.88 each on average; Br2's p orbital along the axis of Vzz holds 1.76 electrons, and the two across it 1.89 each on average; Br3's p orbital along the axis of Vzz holds 1.75 electrons, and the two across it 1.89 each on average. These counts move charge from anions to cations, so they compare only between sites with like neighbours, and to about 0.03 electron. In our tests an imbalance of under 0.2 electron followed the gradient poorly.", "Where the asymmetry is near 1, Vzz's sign and axis say little."]}, "run_times": {"this_property": ["r²SCAN+rVV10 single point with electric field gradients (16 atoms, 84 k-points): 15 s on 16 vCPUs (Intel Xeon).", "r²SCAN+rVV10 single point (16 atoms, 84 k-points): 29 s on 16 vCPUs (Intel Xeon).", "Together these used 12 vCPU-minutes."]}}